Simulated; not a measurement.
{"formula": "BiF3", "space_group": "Pnma", "property": "large polarons", "method": {"name": "r²SCAN, by Fröhlich's model and Feynman's solution of it, from the band masses, the Born charges and the vibrations at Γ", "program": "our DFT code", "known_error": "In our tests on six simple semiconductors and halides, the electrons' coupling lay within 20% of the value that follows from measurements in five (listed by Devreese, arXiv:cond-mat/0004497) and was half of it in CuCl (whose measured phonon we took from memory), and holes, edges of d or f bands and compounds of Pb, Bi or Po weren't tested."}, "notes": ["Spin–orbit coupling is left out. Where an edge is made of the levels of Bi, other than s levels, it can change that carrier's mass severalfold, and the other values change with the mass.", "Masses are in electron masses, at the polar phonons' energy from each band edge, and α is the Fröhlich coupling. The model leaves out short-range forces, which can trap a carrier whatever its α.", "Here k is in the reciprocal vectors of the cell that is given.", "The remaining notes are on the crystal's structure and ground state.", "Without spin–orbit coupling, the gap in r²SCAN of a compound of Pb, Bi or Po can be far wider than the real one, as it is in PbTe and Bi₂Te₃.", "With spin–orbit coupling a gap in r²SCAN is usually too narrow, so it needn't be nearer the real one than the gap without."], "values": {"electron_frohlich_coupling": null, "electron_polaron_binding_meV": null, "electron_polaron_mass_m_e": null, "hole_frohlich_coupling": 9.76, "hole_polaron_binding_meV": null, "hole_polaron_mass_m_e": null, "mean_longitudinal_polar_phonon_meV": 51}, "structure": {"cell": {"a": 6.552, "b": 7.051, "c": 4.814}, "sites": [["Bi", "4c", 0.1368, 0.25, 0.0355], ["F", "4c", 0.4635, 0.25, 0.876], ["F", "8d", 0.1641, 0.5594, 0.8593]], "relaxed_in": "r²SCAN", "starting_structure": "a calculated one from the Materials Project"}, "ground_state": {"method": "r²SCAN", "program": "our DFT code", "energy_above_hull_meV_per_atom": 0, "magnetic_order": "none"}, "notes_on_the_results": {"notes": ["ε∞ is 3.43 and ε₀ is 51.1, and 1/ε∞ − 1/ε₀, as a mean over directions, is 0.271. The longitudinal polar modes that screen most lie between 41 and 58 meV.", "Electrons, at a point near k = (0.28, 0, 0.35): the conductivity mass is 3.9, and α uses ⟨√m⟩² = 4.2. Summed over the polar modes, α is 9.12, and with a mean phonon of 51 meV the length √(ħ/2mω) is 4.2 Å. The polaron is bound by 601 meV, and its mass is 530. With the band's anisotropy, the coupling adds to the polaron's mass, to first order, as α = 12.54 would in a round band. By direction and band, the masses run from about 1.4 to 30 or more, so one mass stands for them only roughly. The polaron's binding and mass are unsure, since so strongly coupled a carrier may well trap itself and hop, which a large polaron's model doesn't describe. None of these numbers for the electrons counts as a value, since in some directions their band turns back short of the energy at which its mass is fitted, so that the fitted masses jump from one direction to the next, and since in r²SCAN another valley at a point near k = (0.49, 0.21, 0.49), or a flat stretch of the band, lies within 0.05 eV of their edge, and the model leaves that out.", "Holes, at a point near k = (0.07, 0.25, 0): the conductivity mass is 4.4, and α uses ⟨√m⟩² = 4.8. Summed over the polar modes, α is 9.76, and with a mean phonon of 51 meV the length √(ħ/2mω) is 3.9 Å. The polaron is bound by 669 meV, and its mass is 550. With the band's anisotropy, the coupling adds to the polaron's mass, to first order, as α = 11.22 would in a round band. By direction and band, the masses run from about 2.8 to 16 or more, so one mass stands for them only roughly. The polaron's binding and mass count as no value, since so strongly coupled a carrier may well trap itself and hop, which a large polaron's model doesn't describe.", "Each band within 0.12 eV of an edge is calculated out to 0.4 Å⁻¹ from it, and interpolated smoothly between the calculated directions. The conductivity mass is from the carriers' mean squared speed in those bands, by Boltzmann's weights. Their kT is set to two fifths of the phonons' energy, so that a parabolic band's current would be carried at that energy.", "For the coupling and the range of masses, a band is taken as a parabola in each direction, which understates α and the polaron's mass where it flattens further out. Where it doesn't reach the phonons' energy, the parabola is fitted where it comes nearest to that, and is rough. In the coupling, a split-off band counts by its Boltzmann factor at 300 K, or is left out if it's over 0.04 eV away and flat in some direction. A polaron's mass is the conductivity mass times the factor that Feynman's whole solution gives for the ellipsoid that best fits its band.", "The remaining notes are on the crystal's structure and ground state.", "Only estimates put some other structures of this formula higher, so one may still be lower. They rest partly on stored DFT results in ABINIT's r²SCAN and our DFT code's r²SCAN+D4, shifted by a fit to the scale of our DFT code's r²SCAN, and partly on structures that a learned potential relaxed, and DFT didn't."]}, "run_times": {"this_property": ["Our DFT code, r²SCAN DFPT Γ-point phonons, permittivity and Born charges with their ground state (16 atoms, 48 k-points, 192-point k-mesh for the field's response in a reduced basis): 2.0 min on 16 vCPUs (AMD EPYC).", "Our DFT code, r²SCAN single point with band energies, 2 runs (16 atoms, 48 k-points, bands at 197 k-points): 12 to 14 s each on 16 vCPUs (AMD EPYC).", "Our DFT code, r²SCAN single point with band energies, 5 runs (16 atoms, 48 k-points): from 7 s (bands at 1 k-point) to 13 s (bands at 10 k-points) on 4 vCPUs (Intel Xeon), summing to 46 s.", "Together these used 43 vCPU-minutes."]}}